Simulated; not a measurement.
{"material": "In₀.₁₈₇₅Al₀.₈₁₂₅As/Ge on GaAs(110)", "family": "junctions between semiconductors of different families", "design": {"substrate": "GaAs", "face": "110", "first": "In0.1875Al0.8125As", "second": "Ge"}, "junction": "In₀.₁₈₇₅Al₀.₈₁₂₅As/Ge on GaAs(110)", "substrate": "GaAs", "face": "110", "method": "VASP. Each layer is strained to the substrate's lattice and relaxed in r²SCAN+rVV10. Its band edges are HSE06's, plus the shift that spin–orbit coupling gives the valence edge in r²SCAN. A superlattice of the two, relaxed in r²SCAN, lines them up. An alloy's conduction edge is the centre of its lowest unfolded valley. Its valence edge comes from the centre of its cell's three top levels, split again by the standard three-band formula, with its parents' calculated splitting under this strain and the cell's own strength of spin–orbit coupling.", "check_against_measurements": {"summary": "Against 14 measured junctions between families, the barrier for holes missed by 0.38 eV on average and by up to 0.75. Ten have germanium or its tin alloy as one side, six of them from one laboratory, and all ten steps came out too large in size. Only two join a III–V to a II–VI, and both came out about 0.2 eV too small. The other two, with silicon and copper chloride, came out 0.6 eV too small, and silicon-rich layers were left out of these rules after that was seen. Ten were measured on (001), where the offset depends on the interface's make-up, and all were calculated on (110). Barriers for electrons missed by 0.34 on average, their changes were no better than predicting none, and the gaps weren't scored.", "properties": {"barrier for holes": {"bar": "missed, with values 0.38 eV off on average against a bar of 0.34, though its error in a change is 0.17 where predicting no change has 0.49", "least_change_taken_as_resolved": "0.65 eV"}}, "failed": {"barrier for electrons": "an error in a change of 0.34 eV, against a bar of 0.17 and 0.33 for predicting no change"}}, "limits": "The atoms are at rest and the interfaces abrupt. Each layer is taken as coherent and uniform, whether or not it could be grown so. This method's gaps are mostly too small, by up to about 0.3 eV in cubic III–V compounds, 0.5 in cubic II–VI ones and 0.9 in ZnO, so it can close a narrow gap that is really open. Real interfaces between families mix and dope each other, which is left out. Against the centre of the top levels in cells of 256 atoms, in r²SCAN without spin–orbit coupling, an alloy's valence edge was mostly within 0.04 eV, but up to 0.12 too low in alloys of very unlike anions, whose highest, partly localised level lay up to 0.18 above it. The small cell also mixes the valleys, so the conduction edge can lie 0.3 eV above the cell's lowest level, and is then uncertain by about 0.1.", "definition": "A barrier is the step in energy that a carrier meets in passing from the first layer into the second, as the mean of the superlattice's two interfaces. For electrons it is the second layer's conduction edge less the first's, and for holes the first layer's valence edge less the second's.", "barriers_eV": {"HSE06": {"electrons": -0.09, "holes": -0.959}, "HSE06 with spin–orbit coupling": {"electrons": -0.09, "holes": -0.979}}, "alignment_as_calculated": "of type I, with both carriers in the second layer, though its smaller barrier is near enough to zero for the method's error to change the type", "first_layer": {"material": "In0.1875Al0.8125As", "cell": "one special quasirandom structure of 32 atoms", "unstrained_a_by_Vegards_law_A": 5.744, "mean_strain_in_plane_percent": -1.62, "strain_along_growth_axis_percent": 0.99, "mean_tensile_stress_in_plane_GPa": -2.4, "mean_bond_lengths_A": {"Al–As": 2.443, "In–As": 2.59}, "band_gap_eV": {"HSE06": 1.855, "HSE06 with spin–orbit coupling": 1.779}, "HSE06_valleys_above_conduction_edge_eV": {"X": [0.12, 0.12, 0.0], "Δ": [0.25, 0.25, 0.11], "Γ": [0.51], "L": [0.82, 0.82, 0.58, 0.58]}, "splitting_of_top_two_valence_bands_from_its_parents_under_this_strain_eV": 0.113, "small_cells_own_highest_level_above_the_valence_edge_eV": 0.037, "structure_before_relaxing": {"cell_A": [[7.992, 0.0, 0.0], [0.0, 11.302, 0.0], [0.0, 0.0, 8.203]], "symbols": ["In", "As", "Al", "As", "Al", "As", "Al", "As", "In", "As", "Al", "As", "Al", "As", "Al", "As", "Al", "As", "Al", "As", "Al", "As", "Al", "As", "In", "As", "Al", "As", "Al", "As", "Al", "As"], "positions_A": [[0.0, 0.0, 1.025], [0.0, 1.413, 3.076], [1.998, 2.826, 3.076], [1.998, 4.238, 1.025], [0.0, 0.0, 5.127], [0.0, 1.413, 7.178], [1.998, 2.826, 7.178], [1.998, 4.238, 5.127], [0.0, 5.651, 1.025], [0.0, 7.064, 3.076], [1.998, 8.476, 3.076], [1.998, 9.889, 1.025], [0.0, 5.651, 5.127], [0.0, 7.064, 7.178], [1.998, 8.476, 7.178], [1.998, 9.889, 5.127], [3.996, 0.0, 1.025], [3.996, 1.413, 3.076], [5.994, 2.826, 3.076], [5.994, 4.238, 1.025], [3.996, 0.0, 5.127], [3.996, 1.413, 7.178], [5.994, 2.826, 7.178], [5.994, 4.238, 5.127], [3.996, 5.651, 1.025], [3.996, 7.064, 3.076], [5.994, 8.476, 3.076], [5.994, 9.889, 1.025], [3.996, 5.651, 5.127], [3.996, 7.064, 7.178], [5.994, 8.476, 7.178], [5.994, 9.889, 5.127]]}, "structure_after_relaxing": {"cell_A": [[7.992, 0.0, 0.0], [0.0, 11.302, 0.0], [0.0, 0.0, 8.204]], "symbols": ["In", "As", "Al", "As", "Al", "As", "Al", "As", "In", "As", "Al", "As", "Al", "As", "Al", "As", "Al", "As", "Al", "As", "Al", "As", "Al", "As", "In", "As", "Al", "As", "Al", "As", "Al", "As"], "positions_A": [[0.0, 0.02, 1.025], [-0.0, 1.465, 3.188], [2.018, 2.812, 3.122], [1.997, 4.051, 1.025], [0.0, 0.011, 5.127], [-0.0, 1.465, 7.067], [2.018, 2.812, 7.133], [2.01, 4.247, 5.127], [0.0, 5.674, 1.025], [-0.0, 7.137, 3.176], [2.01, 8.513, 3.119], [2.09, 9.792, 1.025], [-0.0, 5.661, 5.127], [-0.0, 7.137, 7.078], [2.01, 8.513, 7.136], [1.998, 9.923, 5.127], [3.996, 0.001, 1.025], [3.996, 1.374, 3.087], [5.974, 2.812, 3.122], [5.994, 4.051, 1.025], [3.996, 0.014, 5.127], [3.996, 1.374, 7.168], [5.974, 2.812, 7.133], [5.982, 4.247, 5.127], [3.996, 5.673, 1.025], [3.996, 7.117, 3.187], [5.982, 8.513, 3.119], [5.901, 9.792, 1.025], [3.996, 5.66, 5.127], [3.996, 7.117, 7.068], [5.982, 8.513, 7.136], [5.994, 9.923, 5.127]]}}, "second_layer": {"material": "Ge", "cell": "four atoms", "unstrained_a_by_Vegards_law_A": 5.65, "mean_strain_in_plane_percent": 0.02, "strain_along_growth_axis_percent": 0.04, "mean_tensile_stress_in_plane_GPa": -0.0, "mean_bond_lengths_A": {"Ge–Ge": 2.447}, "band_gap_eV": {"HSE06": 0.806, "HSE06 with spin–orbit coupling": 0.711}, "HSE06_valleys_above_conduction_edge_eV": {"L": [0.0, 0.0, -0.0, -0.0], "Γ": [0.08], "Δ": [0.24, 0.24, 0.24], "X": [0.44, 0.44, 0.44]}, "r2SCAN_splitting_of_top_two_valence_bands_eV": 0.002, "structure_before_relaxing": {"cell_A": [[3.996, 0.0, 0.0], [0.0, 5.651, 0.0], [0.0, 0.0, 3.995]], "symbols": ["Ge", "Ge", "Ge", "Ge"], "positions_A": [[0.0, 0.0, 0.999], [0.0, 1.413, 2.996], [1.998, 2.826, 2.996], [1.998, 4.238, 0.999]]}, "structure_after_relaxing": {"cell_A": [[3.996, 0.0, 0.0], [0.0, 5.651, 0.0], [0.0, 0.0, 3.997]], "symbols": ["Ge", "Ge", "Ge", "Ge"], "positions_A": [[0.0, 0.0, 0.999], [-0.0, 1.413, 2.998], [1.998, 2.826, 2.998], [1.998, 4.238, 0.999]]}}, "superlattice_before_relaxing": {"cell_A": [[7.992, 0.0, 0.0], [0.0, 11.302, 0.0], [0.0, 0.0, 32.395]], "symbols": ["In", "As", "Al", "As", "Al", "As", "Al", "As", "In", "As", "Al", "As", "Al", "As", "Al", "As", "Al", "As", "Al", "As", "Al", "As", "Al", "As", "In", "As", "Al", "As", "Al", "As", "Al", "As", "In", "As", "Al", "As", "Al", "As", "Al", "As", "In", "As", "Al", "As", "Al", "As", "Al", "As", "Al", "As", "Al", "As", "Al", "As", "Al", "As", "In", "As", "Al", "As", "Al", "As", "Al", "As", "Ge", "Ge", "Ge", "Ge", "Ge", "Ge", "Ge", "Ge", "Ge", "Ge", "Ge", "Ge", "Ge", "Ge", "Ge", "Ge", "Ge", "Ge", "Ge", "Ge", "Ge", "Ge", "Ge", "Ge", "Ge", "Ge", "Ge", "Ge", "Ge", "Ge", "Ge", "Ge", "Ge", "Ge", "Ge", "Ge", "Ge", "Ge", "Ge", "Ge", "Ge", "Ge", "Ge", "Ge", "Ge", "Ge", "Ge", "Ge", "Ge", "Ge", "Ge", "Ge", "Ge", "Ge", "Ge", "Ge", "Ge", "Ge", "Ge", "Ge", "Ge", "Ge", "Ge", "Ge"], "positions_A": [[7.992, 0.02, 1.025], [7.992, 1.465, 3.188], [2.018, 2.812, 3.122], [1.997, 4.051, 1.025], [7.992, 0.011, 5.127], [7.992, 1.465, 7.067], [2.018, 2.812, 7.133], [2.01, 4.247, 5.127], [0.0, 5.674, 1.025], [7.992, 7.137, 3.176], [2.01, 8.513, 3.119], [2.09, 9.792, 1.025], [7.992, 5.661, 5.127], [7.992, 7.137, 7.078], [2.01, 8.513, 7.136], [1.998, 9.923, 5.127], [3.996, 0.001, 1.025], [3.996, 1.374, 3.087], [5.974, 2.812, 3.122], [5.994, 4.051, 1.025], [3.996, 0.014, 5.127], [3.996, 1.374, 7.168], [5.974, 2.812, 7.133], [5.982, 4.247, 5.127], [3.996, 5.673, 1.025], [3.996, 7.117, 3.187], [5.982, 8.513, 3.119], [5.901, 9.792, 1.025], [3.996, 5.66, 5.127], [3.996, 7.117, 7.068], [5.982, 8.513, 7.136], [5.994, 9.923, 5.127], [7.992, 0.02, 9.229], [7.992, 1.465, 11.392], [2.018, 2.812, 11.326], [1.997, 4.051, 9.229], [7.992, 0.011, 13.331], [7.992, 1.465, 15.27], [2.018, 2.812, 15.337], [2.01, 4.247, 13.331], [0.0, 5.674, 9.229], [7.992, 7.137, 11.38], [2.01, 8.513, 11.323], [2.09, 9.792, 9.229], [7.992, 5.661, 13.331], [7.992, 7.137, 15.282], [2.01, 8.513, 15.339], [1.998, 9.923, 13.331], [3.996, 0.001, 9.229], [3.996, 1.374, 11.29], [5.974, 2.812, 11.326], [5.994, 4.051, 9.229], [3.996, 0.014, 13.331], [3.996, 1.374, 15.372], [5.974, 2.812, 15.337], [5.982, 4.247, 13.331], [3.996, 5.673, 9.229], [3.996, 7.117, 11.39], [5.982, 8.513, 11.323], [5.901, 9.792, 9.229], [3.996, 5.66, 13.331], [3.996, 7.117, 15.272], [5.982, 8.513, 15.339], [5.994, 9.923, 13.331], [0.0, 0.0, 17.407], [0.0, 1.413, 19.405], [1.998, 2.826, 19.405], [1.998, 4.238, 17.407], [0.0, 0.0, 21.404], [0.0, 1.413, 23.402], [1.998, 2.826, 23.402], [1.998, 4.238, 21.404], [0.0, 0.0, 25.401], [0.0, 1.413, 27.399], [1.998, 2.826, 27.399], [1.998, 4.238, 25.401], [0.0, 0.0, 29.397], [0.0, 1.413, 31.396], [1.998, 2.826, 31.396], [1.998, 4.238, 29.397], [0.0, 5.651, 17.407], [0.0, 7.064, 19.405], [1.998, 8.477, 19.405], [1.998, 9.889, 17.407], [0.0, 5.651, 21.404], [0.0, 7.064, 23.402], [1.998, 8.477, 23.402], [1.998, 9.889, 21.404], [0.0, 5.651, 25.401], [0.0, 7.064, 27.399], [1.998, 8.477, 27.399], [1.998, 9.889, 25.401], [0.0, 5.651, 29.397], [0.0, 7.064, 31.396], [1.998, 8.477, 31.396], [1.998, 9.889, 29.397], [3.996, 0.0, 17.407], [3.996, 1.413, 19.405], [5.994, 2.826, 19.405], [5.994, 4.238, 17.407], [3.996, 0.0, 21.404], [3.996, 1.413, 23.402], [5.994, 2.826, 23.402], [5.994, 4.238, 21.404], [3.996, 0.0, 25.401], [3.996, 1.413, 27.399], [5.994, 2.826, 27.399], [5.994, 4.238, 25.401], [3.996, 0.0, 29.397], [3.996, 1.413, 31.396], [5.994, 2.826, 31.396], [5.994, 4.238, 29.397], [3.996, 5.651, 17.407], [3.996, 7.064, 19.405], [5.994, 8.477, 19.405], [5.994, 9.889, 17.407], [3.996, 5.651, 21.404], [3.996, 7.064, 23.402], [5.994, 8.477, 23.402], [5.994, 9.889, 21.404], [3.996, 5.651, 25.401], [3.996, 7.064, 27.399], [5.994, 8.477, 27.399], [5.994, 9.889, 25.401], [3.996, 5.651, 29.397], [3.996, 7.064, 31.396], [5.994, 8.477, 31.396], [5.994, 9.889, 29.397]]}, "superlattice_after_relaxing": {"cell_A": [[7.992, 0.0, 0.0], [0.0, 11.302, 0.0], [0.0, 0.0, 32.395]], "symbols": ["In", "As", "Al", "As", "Al", "As", "Al", "As", "In", "As", "Al", "As", "Al", "As", "Al", "As", "Al", "As", "Al", "As", "Al", "As", "Al", "As", "In", "As", "Al", "As", "Al", "As", "Al", "As", "In", "As", "Al", "As", "Al", "As", "Al", "As", "In", "As", "Al", "As", "Al", "As", "Al", "As", "Al", "As", "Al", "As", "Al", "As", "Al", "As", "In", "As", "Al", "As", "Al", "As", "Al", "As", "Ge", "Ge", "Ge", "Ge", "Ge", "Ge", "Ge", "Ge", "Ge", "Ge", "Ge", "Ge", "Ge", "Ge", "Ge", "Ge", "Ge", "Ge", "Ge", "Ge", "Ge", "Ge", "Ge", "Ge", "Ge", "Ge", "Ge", "Ge", "Ge", "Ge", "Ge", "Ge", "Ge", "Ge", "Ge", "Ge", "Ge", "Ge", "Ge", "Ge", "Ge", "Ge", "Ge", "Ge", "Ge", "Ge", "Ge", "Ge", "Ge", "Ge", "Ge", "Ge", "Ge", "Ge", "Ge", "Ge", "Ge", "Ge", "Ge", "Ge", "Ge", "Ge", "Ge", "Ge"], "positions_A": [[7.992, -0.002, 1.027], [7.992, 1.36, 3.247], [2.014, 2.701, 3.161], [1.997, 4.006, 1.093], [7.992, -0.091, 5.179], [7.992, 1.365, 7.116], [2.016, 2.714, 7.156], [2.01, 4.15, 5.156], [-0.0, 5.644, 1.032], [7.992, 7.032, 3.237], [2.009, 8.398, 3.163], [2.079, 9.741, 1.094], [7.992, 5.558, 5.176], [7.992, 7.036, 7.122], [2.01, 8.411, 7.16], [1.999, 9.825, 5.158], [3.996, -0.056, 1.073], [3.996, 1.276, 3.152], [5.978, 2.701, 3.161], [5.995, 4.006, 1.093], [3.996, -0.088, 5.179], [3.996, 1.281, 7.207], [5.975, 2.714, 7.156], [5.982, 4.15, 5.156], [3.996, 5.644, 1.022], [3.996, 7.012, 3.241], [5.983, 8.398, 3.163], [5.913, 9.741, 1.094], [3.996, 5.558, 5.176], [3.996, 7.015, 7.117], [5.982, 8.411, 7.16], [5.993, 9.825, 5.158], [7.992, -0.076, 9.281], [7.992, 1.366, 11.452], [2.018, 2.709, 11.326], [1.997, 3.957, 9.245], [7.992, -0.085, 13.399], [7.992, 1.377, 15.368], [1.998, 2.802, 15.353], [2.005, 4.157, 13.304], [0.0, 5.581, 9.276], [7.992, 7.058, 11.422], [2.012, 8.425, 11.334], [2.091, 9.696, 9.245], [7.992, 5.561, 13.354], [7.992, 7.006, 15.347], [1.995, 8.439, 15.36], [1.998, 9.823, 13.337], [3.996, -0.099, 9.254], [3.996, 1.273, 11.309], [5.974, 2.709, 11.326], [5.995, 3.957, 9.245], [3.996, -0.083, 13.35], [3.996, 1.377, 15.334], [5.994, 2.802, 15.353], [5.987, 4.157, 13.304], [3.996, 5.579, 9.285], [3.996, 7.03, 11.45], [5.98, 8.425, 11.334], [5.901, 9.696, 9.245], [3.996, 5.563, 13.389], [3.996, 7.017, 15.365], [5.996, 8.439, 15.36], [5.993, 9.823, 13.337], [0.0, 0.034, 17.427], [-0.0, 1.522, 19.37], [1.998, 2.934, 19.373], [1.999, 4.275, 17.331], [0.0, 0.097, 21.36], [0.0, 1.51, 23.357], [1.998, 2.922, 23.381], [1.999, 4.333, 21.38], [0.0, 0.099, 25.351], [0.0, 1.518, 27.339], [1.996, 2.932, 27.391], [1.998, 4.337, 25.381], [0.0, 0.108, 29.321], [-0.0, 1.486, 31.314], [2.025, 2.831, 31.343], [2.007, 4.346, 29.404], [0.0, 5.683, 17.422], [0.0, 7.174, 19.366], [1.998, 8.589, 19.375], [1.996, 9.924, 17.328], [0.0, 5.748, 21.36], [0.0, 7.162, 23.36], [1.998, 8.576, 23.38], [1.998, 9.986, 21.381], [0.0, 5.748, 25.355], [0.0, 7.15, 27.356], [1.995, 8.569, 27.387], [1.997, 9.986, 25.385], [-0.0, 5.755, 29.363], [-0.0, 7.169, 31.346], [2.011, 8.546, 31.335], [2.001, 10.014, 29.374], [3.996, 0.033, 17.407], [3.996, 1.519, 19.361], [5.993, 2.934, 19.373], [5.993, 4.275, 17.331], [3.996, 0.097, 21.36], [3.996, 1.506, 23.366], [5.993, 2.922, 23.381], [5.993, 4.333, 21.38], [3.996, 0.099, 25.372], [3.996, 1.522, 27.367], [5.996, 2.932, 27.391], [5.993, 4.337, 25.381], [3.996, 0.116, 29.363], [3.996, 1.388, 31.443], [5.967, 2.831, 31.343], [5.985, 4.346, 29.404], [3.996, 5.684, 17.43], [3.996, 7.175, 19.37], [5.993, 8.589, 19.375], [5.996, 9.924, 17.328], [3.996, 5.748, 21.36], [3.996, 7.162, 23.355], [5.993, 8.576, 23.381], [5.994, 9.986, 21.381], [3.996, 5.749, 25.347], [3.996, 7.163, 27.337], [5.997, 8.569, 27.387], [5.995, 9.986, 25.385], [3.996, 5.759, 29.325], [3.996, 7.143, 31.316], [5.98, 8.546, 31.335], [5.99, 10.014, 29.374]]}, "run_times": ["r²SCAN+rVV10 relaxation of a strained layer in VASP, 2 runs (4 to 32 atoms): 121 to 1,136 s each on 16 vCPUs (AMD EPYC, Intel Xeon).", "r²SCAN and HSE06 levels of a strained layer in VASP, 2 runs (4 to 32 atoms): 413 to 717 s each on 16 vCPUs (AMD EPYC).", "r²SCAN levels of a strained layer, without and with spin–orbit coupling, in VASP, 2 runs (4 to 32 atoms): 45 to 414 s each on 16 vCPUs (AMD EPYC).", "r²SCAN relaxation of the superlattice in VASP (128 atoms): 2,095 s on 60 vCPUs (AMD EPYC)."]}